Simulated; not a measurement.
{"formula": "YCoCuSi2", "space_group": "I-4m2", "property": "magnetic moments under pressure", "method": {"name": "r²SCAN, from cells of slightly less and more volume with the shape and atoms relaxed, at 0 K", "program": "dft", "known_error": "In our tests of r²SCAN on three strongly magnetic metals, the net moment's fall with pressure was within 12% of the measured one in two of them, but three times too small in YFe₂, and in 29 crystals whose d ln m/d ln V was 1 or more, another meta-GGA found no magnetic order in half, and typically differed by a factor of two in the rest."}, "notes": ["The remaining notes are on the crystal's structure and ground state.", "r²SCAN puts the magnetic metals Cr, Fe and Co too low in energy beside many of their compounds, so one that has been made can seem unstable, most of all where that element is among its competing phases.", "r²SCAN can give a metal moments that are too large, or that the real one lacks, and can choose the wrong order."], "structure": {"cell": {"a": 3.926, "c": 9.879}, "sites": [["Y", "2a", 0, 0, 0], ["Co", "2c", 0, 0.5, 0.25], ["Cu", "2d", 0, 0.5, 0.75], ["Si", "4e", 0, 0, 0.3787]], "relaxed_in": "r²SCAN", "starting_structure": "a calculated one from the Alexandria database"}, "values": {"log_moment_slope_with_log_volume": 0.98, "hydrostatic_bulk_modulus_GPa": 130}, "ground_state": {"method": "r²SCAN", "program": "dft", "energy_above_hull_meV_per_atom": 44, "magnetic_order": "ferromagnetic"}, "notes_on_the_results": {"notes": ["With 2% less and more volume (steps of 0.02 in ln V), and the shape and atoms relaxed, in the same magnetic order, the pressure changes by +2.72 and −2.49 GPa, which is a bulk modulus of 130 GPa. Each 1% of volume changes a by 0.36% and c by 0.29%.", "The integral of the spin density's size, which is 0.35 μB per atom, changes by −2.00% when squeezed and by +1.92% when stretched, so d ln m/d ln V is 0.98. The net moment changes by −0.024 and +0.022 μB per formula unit."]}, "run_times": {"this_property": ["r²SCAN relaxation in a fixed cell, 5 runs (5 atoms, 1,125 k-points, spin-polarised): from 7 s to 32 s (both of those: 2 steps) on 16 vCPUs, summing to 88 s."]}}